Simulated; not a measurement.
{"formula": "Sr3CaN2Cl2", "space_group": "Cm", "property": "band gap", "method": {"name": "HSE06, without phonons or spin–orbit coupling, but for the values that name the coupling", "program": "dft", "known_error": "In our tests on 150 semiconductors to which it gave 1 to 4 eV, HSE06 missed the measured gap by 0.3 eV on average, and was up to about 1 eV too narrow in ionic ones."}, "notes": ["Coordinates of k are in the reciprocal axes of the conventional cell."], "structure": {"cell": {"a": 14.048, "b": 3.827, "c": 6.634, "beta": 98.98}, "sites": [["Sr", "2a", 0, 0, 0], ["Sr", "2a", 0.1959, 0, 0.7326], ["Sr", "2a", 0.5031, 0, 0.4993], ["Ca", "2a", 0.6852, 0, 0.2241], ["N", "2a", 0.1004, 0, 0.3594], ["N", "2a", 0.5983, 0, 0.8719], ["Cl", "2a", 0.3411, 0, 0.123], ["Cl", "2a", 0.846, 0, 0.6058]], "relaxed_in": "r²SCAN", "starting_structure": "a calculated one from the Materials Project"}, "values": {"band_gap_eV": 3.02, "gap_type": "direct", "valence_top_at": "zone-boundary point k = (0.5, 0.5, −0.5)", "conduction_bottom_at": "zone-boundary point k = (0.5, 0.5, −0.5)", "least_direct_gap_eV": 3.02, "band_gap_with_spin_orbit_eV": 3.01}, "ground_state": {"method": "r²SCAN", "program": "dft", "energy_above_hull_meV_per_atom": 13, "band_gap_eV": 2.29, "magnetic_order": "none"}, "notes_on_the_results": {"notes": ["The conduction bands are as low at the zone-boundary point k = (1, 0, 0), to within 0.01 eV.", "The gap with spin–orbit coupling is HSE06's, less the 0.01 eV that the coupling takes from the gap in r²SCAN on this structure."]}, "run_times": {"this_property": ["HSE06 single point with band energies (8 atoms, 64 k-points, bands at 3 k-points): 17 s on 16 vCPUs (Intel Xeon).", "r²SCAN+SOC single point with band energies (8 atoms, 60 k-points, with a search for the band edges over many further k-points): 30 s on 16 vCPUs (Intel Xeon).", "Together these used 13 vCPU-minutes.", "Of these, the runs added for a study of the band edges with spin–orbit coupling (methods run: r²SCAN+SOC) used 8.0 vCPU-minutes.", "A calculation may also rest on runs that weren't added for it."]}}